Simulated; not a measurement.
{"formula": "Rh5Ga2Ge", "space_group": "Pbam", "property": "orbital make-up of the electronic states", "method": {"name": "r²SCAN, with Löwdin's projections of the states", "program": "our DFT code", "known_error": "In our tests on 61 crystals, our DFT code and VASP agreed within 0.05 eV on a centre and 1 point on a share nine times in ten, but another choice of orbitals often changes a share by 10 to 60% of itself, and typically moves a centre by 0.1 eV, or by 0.3 for an early metal's d and 0.7 for a metal's p."}, "notes": ["Our DFT code projects the states on free atoms' orbitals, made orthogonal by Löwdin's method, and our own script averages over energy, so counts and shares are approximate.", "A shell's centre is the mean energy of the middle 80% of its filled states, over all its element's atoms, and its marks are the means around their 10% and 90% points. Its count includes its share of the bonds, so a formally empty shell has one too.", "Energies are from the Fermi level, and states are counted down to −12 eV, or −17 for Ga 4s, Ga 4p, Ge 4s and Ge 4p. A shell may have gaps between its marks, so its centre is a mean and needn't be a level. Weight in a distant band can pull a mark far out, and the centre too.", "Densities of states are of both spins, and are converged to about 5%, except beside narrow peaks and in dips. Those at the Fermi level are averaged over about 0.1 eV, so beside a steep edge they take in its tail.", "The rest of the states lies in shells that aren't named, such as most elements' outer s, or in no orbital, as between the atoms. Most metals' empty p shells aren't projected on, so their neighbours' counts and shares take in part of that weight."], "structure": {"cell": {"a": 5.309, "b": 10.158, "c": 4.088}, "sites": [["Rh", "2a", 0, 0, 0], ["Rh", "4g", 0.1394, 0.2727, 0], ["Rh", "4h", 0.1648, 0.6081, 0.5], ["Ga", "4h", 0.1308, 0.8584, 0.5], ["Ge", "2c", 0, 0.5, 0]], "relaxed_in": "r²SCAN", "starting_structure": "a calculated one from the Alexandria database"}, "values": {"filled_shells": {"Rh 4d": {"electrons_per_atom": 8.3, "centre_eV": -2.66, "lower_mark_eV": -5.1, "upper_mark_eV": -0.8}, "Ga 4s": {"electrons_per_atom": 1.1, "centre_eV": -7.44, "lower_mark_eV": -8.9, "upper_mark_eV": -2.9}, "Ga 4p": {"electrons_per_atom": 2.0, "centre_eV": -4.06, "lower_mark_eV": -7.3, "upper_mark_eV": -1.5}, "Ge 4s": {"electrons_per_atom": 1.3, "centre_eV": -9.86, "lower_mark_eV": -11.0, "upper_mark_eV": -4.8}, "Ge 4p": {"electrons_per_atom": 2.6, "centre_eV": -4.49, "lower_mark_eV": -7.0, "upper_mark_eV": -1.4}}, "states_at_the_fermi_level_per_eV_per_atom": 0.45, "mean_states_per_eV_per_atom_in_ranges_from_the_fermi_level": {"−1.5 to 0 eV": 1.05, "−0.3 to 0 eV": 0.47, "0 to 0.3 eV": 0.59, "0 to 1.5 eV": 0.39}, "shares_at_the_fermi_level_percent": {"Rh 4d": 91, "Ga 4p": 3, "Ge 4p": 2, "Ga 4s": 1, "the rest": 3}, "states_at_the_fermi_level_per_eV_per_atom_of_its_element": {"Rh 4d": 0.65, "Ga 4s": 0.017, "Ga 4p": 0.046, "Ge 4s": 0.014, "Ge 4p": 0.089}}, "ground_state": {"method": "r²SCAN", "program": "our DFT code", "energy_above_hull_meV_per_atom": 0, "magnetic_order": "none"}, "notes_on_the_results": {"notes": ["Within 1.5 eV of the Fermi level the density of states, per eV and atom and averaged over about 0.1 eV, is highest (1.57) at −1.40 eV. Within 1.5 eV of the Fermi level it is lowest (0.21) at +1.00 eV."]}, "run_times": {"this_property": ["Our DFT code, r²SCAN single point with density of states (16 atoms, 252 k-points, 1,456-point k-mesh for the density of states): 42 s on 16 vCPUs (AMD EPYC)."]}}